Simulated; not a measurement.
{"film": "amorphous In–Ga–Zn oxide (In:Ga:Zn = 1:1:4)", "defect": "one added H", "method": "Plane-wave PAW DFT in VASP 6.6.1, with the potentials In_d, Ga_d_GW, Zn, O and H, at 450 eV, in a periodic amorphous cell of about 72 metal atoms, made self-consistent at the one k-point (¼, ¼, ¼). Each run begins with a rough one in PBEsol, which in a charged cell gives a BRMIX warning, as it starts from neutral atoms. Every run is a single point at a structure that r²SCAN relaxed in our DFT code, in a cell that a learned potential had quenched. A defect's structure is a minimum from a search about one site. It needn't be the lowest there, nor its charge the stable one. The cell has one defect for about 100 O, and a uniform background cancels any charge. Its O are matched to the perfect film's by the least movement, which also names any vacant site, and a distance from the defect is from the nearest of that site and its H. r²SCAN and LAK are meta-GGAs, and HSE06 is a screened hybrid. A quadrupole coupling, as NMR sees it, is C_Q = eQV_zz/h, where V_zz is the largest principal value in size of the electric field gradient at the nucleus, with the atoms at rest and no spin. η is that tensor's asymmetry, from 0 to 1, and near 1 the sign of C_Q means little. Q is 2.85783 for ²H, −25.58 for ¹⁷O, 772 for ¹¹⁵In, 107 for ⁷¹Ga and 122 for ⁶⁷Zn, in mb (Pyykkö, Mol. Phys. 116, 1328, 2018), the last good to 8%. The cores are frozen, so their polarisation is left out. The atoms described are any H, any hydroxyl's O, the nearest metal to any H on metal and, where electrons are trapped, the nearby metal or pair of metals whose spheres gain most s electrons in r²SCAN. Beside an H, those must also match the metals that hold the electrons in our DFT code. If that leaves no O or no metal, the most changed one is added, which is that within 4 Å whose 1s level the defect moves most, up or down. In, Ga and Zn count as bonded to O within 2.65, 2.35 and 2.5 Å, and to H within 2.45, 2.2 and 2.25, and H to O within 1.3.", "film's_making": "The film is modelled by 6 cubic, periodic and stoichiometric cells of 156 atoms, with no surface and no hydrogen of their own. A learned potential cooled each from a melt, at 10 K/ps from 1,900 to 700 K, at no pressure. 2 more of this film's cells were dropped for beginning to crystallise. r²SCAN relaxed the cells to zero pressure, though a cube keeps a shear stress of about 1 GPa, and aged them: it put a vacancy (neutral, and +2) or a proton at each O, or a hydride beside each metal atom, relaxed, undid that and relaxed again, and kept any form that was over 0.04 eV lower with no O–O or metal–metal bond. A wider search can still find lower ones. A sputtered or ALD film isn't made so, and its structure may differ.", "known_errors": "Against PySCF's r²SCAN with all electrons in 11 small molecules, the gradients at In, Ga and Zn were on average 10 to 12% too small with the usual potentials, and 2 to 4% with semicore ones, which free the next s and p shells. With either they were about 4% too small at O, and 3% too large at H. In four cells of amorphous InGaZnO₄, semicore potentials raised In's by 10%, Ga's by 9% and Zn's by 4%. No value here is corrected for that. In five defects' cells with the usual potentials, a cutoff of 600 eV or four k-points moved an element's in r²SCAN by under 1% on average. No larger cell was tried, and no second code has repeated a film.", "lab_check": "Against seven measured couplings of Zn, Ga and O in crystalline oxides and hydroxides, r²SCAN's median miss was 20%, which misses our bar of 15%, LAK's 20% and HSE06's 18%. r²SCAN's were 20 to 26% too small at three Ga, 43% at the one Zn, and up to 17% too large at three O. With semicore potentials, which we tried afterwards, its median miss was 18%. We found none at In or H, or in a film.", "series": "Quadrupole couplings: added H atoms in amorphous In–Ga–Zn oxide (In:Ga:Zn = 1:1:4)", "cell": {"name": "cell 3, site 113", "atoms_with_no_defect": "In12 Ga12 Zn48 O84", "side_Å": 12.46, "film's_density_g/cm³": 5.7}, "charge": "+1", "hydrogen_is": "a hydroxyl", "atoms_within_4_Å_of_the_defect_or_described_below,_by_their_numbers_in_this_cell,_xyz_in_Å": "H 156: 0.00 0.00 0.00; O 122: -0.04 0.18 -0.97; O 152: 0.61 -0.15 1.70; O 96: -2.08 -0.83 0.44; In 4: 1.82 -0.74 -1.49; Zn 40: -2.00 -0.02 -1.49; Zn 65: -0.29 2.20 -1.22; Zn 24: 0.61 1.75 1.90; In 10: -1.14 -0.87 2.46; O 148: 2.95 0.21 0.03; O 146: 0.41 2.94 0.36; O 80: 1.94 -2.31 -0.07; In 8: 2.48 -1.10 1.71; Zn 26: -1.89 -2.71 0.11; O 127: -1.18 1.75 2.88; O 113: -1.53 1.80 -2.72; O 106: -0.59 -3.09 1.81; O 149: 0.93 -1.85 -3.10; O 135: 1.13 2.47 -2.56; O 153: -3.69 0.91 -0.99; Zn 70: -3.85 -0.10 0.90", "about_this_form": ["The film doesn't go back once this defect is undone, so its changes include a lasting rearrangement."], "nuclei": [{"nucleus": "²H of atom 156", "is": "a hydroxyl's H", "neighbours_(and_how_many_O_each_metal_has)": "nearest O at 0.991 and 1.81 Å; its O has Zn at 2.04 Å (5 O), Zn at 2.05 Å (4 O), In at 2.14 Å (5 O)", "C_Q_MHz": {"r²SCAN": 0.216, "LAK": 0.214, "HSE06": 0.217}, "η": {"r²SCAN": 0.08, "LAK": 0.08, "HSE06": 0.08}}, {"nucleus": "¹⁷O of atom 122", "is": "a hydroxyl's O", "neighbours_(and_how_many_O_each_metal_has)": "Zn at 2.04 Å (5 O), Zn at 2.05 Å (4 O), In at 2.14 Å (5 O); H at 0.991 Å", "from_the_defect_Å": 0.99, "in_the_perfect_film": "Zn at 1.95 Å (5 O), Zn at 2.02 Å (4 O), Zn at 2.05 Å (4 O), In at 2.09 Å (5 O)", "moved_from_there_Å": 0.14, "in_the_perfect_film_in_r²SCAN": {"C_Q_MHz": 4.36, "η": 0.64}, "C_Q_MHz": {"r²SCAN": 4.43, "LAK": -4.63, "HSE06": 4.57}, "η": {"r²SCAN": 0.95, "LAK": 0.92, "HSE06": 0.89}}, {"nucleus": "¹¹⁵In of atom 10", "is": "the most changed metal within 4 Å", "neighbours": "O at 2.04, 2.15, 2.16, 2.23 and 2.38 Å; nearest metal Zn at 3.08 Å", "from_the_defect_Å": 2.85, "in_the_perfect_film": "O at 2.04, 2.14, 2.15, 2.18 and 2.19 Å; nearest metal Zn at 3.13 Å", "moved_from_there_Å": 0.4, "in_the_perfect_film_in_r²SCAN": {"C_Q_MHz": 254, "η": 0.56}, "C_Q_MHz": {"r²SCAN": 361, "LAK": 358, "HSE06": 379}, "η": {"r²SCAN": 0.47, "LAK": 0.48, "HSE06": 0.47}}], "other_atoms_within_4_Å": {"columns": "the atom (and its neighbours), its distance from the defect in Å, C_Q in MHz in the perfect film in r²SCAN, the same here in r²SCAN, LAK and HSE06, and η here in r²SCAN", "rows": ["O 152 (In2Zn) 1.81 3.28 3.40 3.09 3.66 0.52", "O 96 (InZn3) 2.28 3.58 3.28 3.14 3.38 0.42", "In 4 (5 O) 2.47 -130 212 211 226 0.62", "Zn 40 (5 O) 2.49 22.3 17.3 17.8 17.4 0.15", "Zn 65 (4 O) 2.53 -20.8 -25.5 -25.9 -26.9 0.35", "Zn 24 (4 O) 2.65 -24.5 22.3 22.7 22.5 0.69", "O 148 (In3, was In3Zn) 2.95 2.17 4.07 3.76 4.31 0.22", "O 146 (InZn3) 2.99 -2.63 -1.67 -1.60 -1.74 0.75", "O 80 (In2Zn2) 3.02 -2.58 -2.59 -2.45 -2.71 0.48", "In 8 (6 O) 3.21 207 149 148 156 0.82", "Zn 26 (4 O) 3.30 15.7 27.0 27.5 27.6 0.34", "O 127 (GaZn2, was InGaZn) 3.57 4.75 3.98 3.76 4.10 0.59", "O 113 (GaZn3) 3.61 -4.48 -4.39 -4.24 -4.50 0.54", "O 106 (InZn4, was Zn4) 3.63 -2.00 2.00 1.96 2.08 0.50", "O 149 (InZn3) 3.73 3.10 2.93 2.71 3.06 0.18", "O 135 (GaZn3) 3.73 -2.92 -2.57 -2.42 -2.72 0.77", "O 153 (GaZn3) 3.93 -2.44 -2.56 -2.43 -2.67 0.49", "Zn 70 (5 O) 3.96 14.6 15.6 16.0 16.0 0.57"]}, "run_times": ["r²SCAN ground state, with core levels and field gradients, in VASP, 2 runs (156 to 157 atoms): 456 to 606 s each on 16 vCPUs (AMD EPYC, Intel Xeon).", "LAK ground state, with core levels and field gradients, in VASP (157 atoms): 519 s on 16 vCPUs (Intel Xeon).", "HSE06 ground state, with core levels and field gradients, in VASP (157 atoms): 3,233 s on 16 vCPUs (AMD EPYC)."]}